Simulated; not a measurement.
{"formula": "CaCuF4", "space_group": "Pnc2", "property": "magnetic ground state among collinear orders", "method": {"name": "r²SCAN", "program": "dft", "known_error": "On insulators without a U in our tests, it told rightly whether a magnet has a net moment or is an antiferromagnet in 124 of 135, missed measured ordered moments by 0.4 μB on average, and gave an order to 9 of 22 that really have none. Its competing phases and elements may have used any of our builds. Put on one zero, their energies agreed within 0.13 meV per atom in nine of ten, but about one magnetic run in fifty ended in another state."}, "notes": ["The moments are spins alone, and a site's is that within a sphere whose radius is about 0.4 of its atom's shortest bond.", "A label such as F1 counts that element's sites, in the structure's order."], "caution": "Some of these results are doubtful; see the notes after them.", "structure": {"cell": {"a": 5.184, "b": 5.406, "c": 5.339}, "sites": [["Ca", "2a", 0, 0, 0], ["Cu", "2b", 0.5, 0, 0.4088], ["F", "4c", 0.2027, 0.1772, 0.3481], ["F", "4c", 0.2999, 0.7191, 0.1834]], "relaxed_in": "r²SCAN", "starting_structure": "a calculated one from the Alexandria database"}, "values": {"magnetic_order": "ferromagnetic", "kind_of_order_is_decided_in_this_method": false, "net_moment_μB_per_formula_unit": 1.0, "magnetisation_T": 0.16, "site_moments_μB": {"Cu": 0.77, "F1": 0.05, "F2": 0.04}, "list_of_orders": [{"order": "spins opposed in none of the Cu–Cu pairs at 3.80 Å, all at 5.18 Å and none at 5.41 Å", "energy_meV_per_magnetic_atom": 0.0}, {"order": "parallel spins", "energy_meV_per_magnetic_atom": 0}, {"order": "spins opposed in half of the Cu–Cu pairs at 3.80 Å, all at 5.18 Å and none at 5.41 Å", "energy_meV_per_magnetic_atom": 1.1}, {"order": "spins opposed in half of the Cu–Cu pairs at 3.80 Å, none at 5.18 Å and none at 5.41 Å", "energy_meV_per_magnetic_atom": 1.1}, {"order": "spins opposed in all of the Cu–Cu pairs at 3.80 Å, none at 5.18 Å and none at 5.41 Å", "energy_meV_per_magnetic_atom": 2.5}]}, "ground_state": {"method": "r²SCAN", "program": "dft", "energy_above_hull_meV_per_atom": 83}, "notes_on_the_results": {"notes": ["By their coarse meshes of k-points, the list's energies can be several meV off.", "The crystal's relaxation moved far from the starting structure.", "The crystal lies 83 meV per atom above another structure of this formula, a measured one (COD 1534090) in space group I4/mcm.", "The magnetic order is undecided, since the lowest states are too close to rank with confidence. One of them has opposed spins and no net moment, and the values are for another.", "This is the lowest state found from 16 collinear starts. The list's distances and energies, per Cu, are from rougher runs with fewer k-points, on the structure relaxed from parallel spins. With the full k-points, and relaxed only where that promised a gain, the best other state lies within 0.1 meV per Cu of it. The gap depends on the order: in r²SCAN and on the same k-points, another state, with opposed spins and no net moment, has a gap that is 0.07 eV wider. In the rougher runs, an opposed order at +2.6 meV per Cu has a gap in r²SCAN that is 0.41 eV wider than parallel spins'. The list leaves out further states, from +1.1 up.", "Without a U, the gap in r²SCAN of a compound with moments on an open d shell can be several times too narrow."]}}